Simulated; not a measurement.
{"fragment": "Al(acac)(CH3)", "formula": "AlC6H10O2", "abbreviations": {"acac": "acetylacetonate, C5H7O2"}, "face": "θ-CuAl₂(001)", "about": "Part of a network of reactions for the thermal atomic layer deposition of CuAl2 on itself. The slab was cut from the crystal at rev-vdW-DF2's lattice (a = 6.044, c = 4.870 Å), and is 7.1 Å thick, with its lowest 55% of atoms held and Al outermost. In rev-vdW-DF2 it had the lowest surface energy of 29 endings of 9 low-index faces that aren't polar, each in its smallest cell, at chemical potentials midway between those of the film's equilibria with its two neighbouring solids. In rev-vdW-DF2's tests of this slab with Cl, CO and an adatom, a finer k-mesh than the energies' moved an energy of adsorption by up to 0.07 eV (5.8%), a wider cell (where the site was the same) by 0.02 eV (1.8%), and more held layers by 0.10 eV (8.0%), where the percentages are of those energies' mean size. The film is taken to be this form of the crystal, though it may grow in another, or be amorphous.", "method": "Plane-wave PAW DFT. rev-vdW-DF2 made the structures and vibrations, from starts that learned potentials proposed, and r²SCAN+rVV10, optB88-vdW and RPBE are single points on those structures. optB88-vdW is close kin to rev-vdW-DF2, so their agreement shows little, and RPBE has no dispersion, so it binds large fragments too weakly. A star marks what is adsorbed. Each fragment is alone in its cell on a clean face, where a film that grows is crowded and rough. Energies are electronic, with no zero-point energy unless they say so. The slab is Al64Cu24, with its lowest 48 atoms held, in a cell of 1.46 nm² by 25 Å, with a dipole correction. Its k-mesh is 3×3 for structures and 3×3 for energies, which are extrapolated from a Gaussian smearing of 0.2 eV. Each energy had a search for lower electronic states. rev-vdW-DF2's also tested for a magnet, and the other methods have spin only where it found one. Free molecules and solids were relaxed in rev-vdW-DF2 too, in cells and meshes of their own, and each method has one cutoff for them and the slab. Atoms count as bonded within 1.22 times the sum of their covalent radii plus 0.1 Å, and hollows of different stacking aren't told apart. Wavenumbers are with the slab held still, so by the reduced mass the stretch of a bond to one of its atoms is too low, by up to about half where that atom is much the lighter.", "search": "The learned potential PET-MAD relaxed 64 starts, which were made by docking it at random sites. It then tried 32 changes to the lowest. Another learned potential relaxed 96 more starts. DFT relaxed 5 of the proposed structures.", "known_errors": ["Against 9 binding energies of H, O and small molecules on Ru, Rh and Ir, derived from measurements, the mean absolute error was 0.33 eV (29% of the mean size) in rev-vdW-DF2, 0.49 (43%) in r²SCAN+rVV10, 0.33 (29%) in optB88-vdW and 0.29 (25%) in RPBE. In rev-vdW-DF2, all of them were too strong. RPBE's error is mostly that of NH₃ and two alkanes, which it binds too weakly or not at all. In rev-vdW-DF2, 7 differences between them of over 0.2 eV (0.61 on average) were 25% off, and 100% had the right sign. So rev-vdW-DF2 missed our pass mark (0.2 eV and 25%, with differences under 50% off and 85% right in sign). Trends between faces are barely tested. No measured case had a halogen, a precursor or a large ligand, or was on Mo or a compound.", "In all 26 whole reactions that were checked against tabulated enthalpies (of metal halides, carbonyls and RuO₄), all four methods put the way from the gaseous precursor to the film too far uphill, by a mean 1.6 to 1.9 eV a molecule (47% to 57% of the mean size). Their spread doesn't show this error, and how it's shared among the steps is unknown.", "A random 75 early fragments were searched again, about three times as hard and from another seed. In rev-vdW-DF2 that found a state over 0.1 eV lower (3% of a mean formation energy) in 6 of them, by at most 0.8 eV. The larger ones among them had had about 50 to 65 starts on PET-MAD, where later ones have 112."], "first_starts_that_became_something_else_on_PET-MAD": {"AlO(CH3CCHC(CH3)O)(CH3)*": 3, "Al(acac)* + CH3*": 2, "Al(cyclo[C(CH3)(O)C(CH3)(O)CH])(CH3)*": 1}, "formation_energy_eV": {"reaction": "Al(solid) + 6 CH4(g) + 2 H2O(g) → Al(acac)(CH3)* + 9 H2(g)", "rev-vdW-DF2": 2.39, "r²SCAN+rVV10": 2.96, "optB88-vdW": 1.91, "RPBE": 4.8, "range": "2.89 eV, 96% of their mean size (1.05 eV without RPBE)", "signs": "agree"}, "in_rev-vdW-DF2": {"bonded": "Al to 3 Al; C to 1 Al; O to 1 Al (×2)", "bonds_to_the_slab_Å": {"Al1–Al(s)": [2.67, 2.88, 3.06], "C10–Al(s)": [2.17], "O11–Al(s)": [1.86], "O19–Al(s)": [1.9]}, "own_bonds_Å": {"Al1–C2": 1.96, "C6–C10": 1.52, "Al1–O11": 1.85, "C10–O11": 1.5, "C10–C12": 1.48, "C12–C14": 1.35, "C14–C15": 1.49, "Al1–O19": 1.87, "C14–O19": 1.41}, "bader_charge_e": "not given, as its basins were doubtful", "work_function_eV": {"clean": 4.06, "with_it": 3.72}, "largest_move_of_a_slab_atom_Å": 0.65, "poses_and_their_eV_above_it_on_the_structures_mesh": [["Al to 3 Al; C to 1 Al; O to 1 Al (×2)", 0.0], ["Al to 3 Al; O to 1 Al (×2); C to 1 Al", 0.02], ["Al to 4 Al and 1 Cu; C to 1 Al; O to 1 Al (×2)", 0.26], ["Al to 3 Al and 1 Cu; C to 1 Al; O to 1 Al (×2)", 0.26], ["C to 1 Al (×2); O to 1 Al (×2)", 0.26]], "structure_Å": "Al1 0.00 0.00 2.27; C2 -0.71 -0.29 4.07; H3 -1.59 0.34 4.27; H4 0.06 -0.05 4.83; H5 -1.01 -1.34 4.22; C6 3.42 -1.59 3.25; H7 3.42 -2.59 2.80; H8 4.46 -1.36 3.55; H9 2.79 -1.60 4.15; C10 2.93 -0.55 2.24; O11 1.53 -0.95 1.86; C12 2.96 0.81 2.80; H13 3.87 1.03 3.38; C14 2.06 1.82 2.75; C15 2.15 3.11 3.48; H16 1.98 3.96 2.80; H17 1.37 3.16 4.26; H18 3.13 3.23 3.96; O19 0.83 1.66 2.07; Al(s) -1.39 -0.19 0.00; Al(s) 0.66 1.88 0.19; Al(s) 1.52 -1.50 0.09; Al(s) 4.15 -0.49 0.45"}, "run_times": ["a search for a fragment's poses with the learned potential PET-MAD (107 atoms): 413 s on 16 vCPUs (AMD EPYC).", "relaxations with a learned potential, and not DFT (107 atoms): 21 s on one shared H100.", "rev-vdW-DF2 relaxation of a slab, 6 runs (88 to 107 atoms): 45 to 285 s each on 16 vCPUs (AMD EPYC).", "rev-vdW-DF2 single point on a slab, with a search for lower electronic states, 3 runs (88 to 107 atoms): 29 to 372 s each on 16 vCPUs (AMD EPYC).", "r²SCAN+rVV10 single point on a slab, with a search for lower electronic states, 2 runs (88 to 107 atoms): 112 to 153 s each on 16 vCPUs (AMD EPYC).", "optB88-vdW single point on a slab, with a search for lower electronic states, 2 runs (88 to 107 atoms): 32 to 42 s each on 16 vCPUs (AMD EPYC).", "RPBE single point on a slab, with a search for lower electronic states, 2 runs (88 to 107 atoms): 34 to 42 s each on 16 vCPUs (AMD EPYC).", "rev-vdW-DF2 force constants of an adsorbate by finite differences in the DFT code, 4 runs (107 atoms): 646 to 874 s each on 16 vCPUs (AMD EPYC)."]}